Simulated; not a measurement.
{"formula": "Cu2BeSnSe4", "space_group": "I-4", "property": "point defect", "of": {"defect": "F on Se's site"}, "method": {"name": "HSE06 supercell at one k-point, with the atoms held where r²SCAN left them after a search in PBEsol, and corrected for its size", "program": "VASP 6.6.1, with our DFT code for the band gap and the permittivities, and pydefect 0.10.1 for the correction"}, "notes": ["Only the nearest neighbours are listed, so longer bonds may be left out.", "The remaining notes are on the crystal's structure and ground state.", "r²SCAN puts Cu's and Ag's filled d levels too high, so such a compound's gap is typically 0.6 to 1.1 eV too narrow, and can close."], "caution": "Some of these results are doubtful; see the notes after them.", "values": {"host_band_gap_eV": 1.2, "stable_charges": null, "transition_levels": [{"charges": "+1/0", "above_valence_band_eV": null, "below_conduction_band_eV": null}, {"charges": "0/-1", "above_valence_band_eV": null, "below_conduction_band_eV": null}]}, "structure": {"cell": {"a": 5.593, "c": 11.016}, "sites": [["Cu", "2a", 0, 0, 0], ["Cu", "2c", 0, 0.5, 0.25], ["Be", "2b", 0, 0, 0.5], ["Sn", "2d", 0, 0.5, 0.75], ["Se", "8g", 0.224, 0.2507, 0.3871]], "relaxed_in": "r²SCAN", "starting_structure": "a calculated one, made by putting other elements into a structure from the Materials Project or the Crystallography Open Database and relaxing it with the learned potential PET-OMat"}, "ground_state": {"method": "r²SCAN", "program": "our DFT code", "energy_above_hull_meV_per_atom": 18, "magnetic_order": "none"}, "notes_on_the_results": {"notes": ["Charges from +1 to −1 were calculated, in a supercell of 48 atoms whose images lie 10.4 Å apart. There, at one mean-value k-point, away from Γ, VASP relaxed eleven defect structures with PBEsol, and then, with r²SCAN, the best at each charge that the defect held. A relaxation stops, often at its first step in the second functional, once it is predicted to gain under 4 meV more in the first or 8 meV in the second, and that gain is counted. One that runs out of steps may have up to 50 meV left. The size correction (after Kumagai and Oba) uses a static permittivity of 11.9 to 12.5 by axis, from our DFT code's perturbation theory with r²SCAN. That functional gives this crystal a direct gap of only 0.48 eV, so the permittivity is a rough one, from a coarse k-mesh that avoids the points of high symmetry.", "VASP then ran HSE06 on three of the defect's structures and on the perfect cell, with the atoms held. Those are the states that were stable in r²SCAN or might become so, and the hybrid hasn't tested any other charge. The valence-band top is the perfect cell's highest level, moved by r²SCAN's step from its k-point to the true top, and the gap of 1.2 eV is HSE06's by our DFT code. These values leave out spin–orbit coupling, which narrows the ground state's gap by 0.03 eV.", "A carrier is widely spread in the hybrid. In so small a cell its exchange with itself and the size correction then make its level too deep, so that isn't settled. In our tests such acceptors came out 0.15 to 0.35 eV deeper than measured.", "As the Fermi level rises through the gap, the defect's charge seems to go from +1 to 0, then −1. (+1/0) isn't settled, and came out 0.20 eV above the valence-band top and 1.00 eV below the conduction-band bottom. (0/−1) isn't settled, and came out 0.45 eV above the valence-band top and 0.75 eV below the conduction-band bottom.", "Counting from the valence-band top, the study from r²SCAN's energies, in the same gap, has (0/−1) shallow, about 0.056 eV from the valence-band top by a hydrogen-like model. Not all of that study's levels are settled.", "At a charge of +1, it has 1 Be at 1.49 Å and 1 Sn at 2.48 Å, where Se had 1 Be at 2.25 Å, 2 Cu at 2.42 Å and 1 Sn at 2.57 Å (of which 2 Cu are now 3.32 to 3.49 Å away), and lies 0.7 Å off the site. At a charge of 0, with one unpaired electron and 52% of the atoms' spin on one Sn, two Se and one Cu, it has 1 Be at 1.46 Å and 1 Sn at 2.69 Å, where Se had 1 Be at 2.25 Å, 2 Cu at 2.42 Å and 1 Sn at 2.57 Å (of which 2 Cu are now 3.20 to 3.32 Å away), and lies 0.8 Å off the site. At a charge of −1, it has 1 Be at 1.46 Å and 1 Sn at 2.75 Å, where Se had 1 Be at 2.25 Å, 2 Cu at 2.42 Å and 1 Sn at 2.57 Å (of which 2 Cu are now 3.14 to 3.28 Å away), and lies 0.9 Å off the site.", "At a charge of +1 and 0 a carrier has a wide orbital, which in so small a cell gains up to 0.13 eV too much by exchange with itself, so it may be bound that much less."], "on_the_method": {"known_error": "Twenty donors' levels were 0.13 eV from measured ones on average, but the eight deeper than 0.1 eV were 0.3 off and the worst 1.2."}}, "run_times": {"this_property": ["Our DFT code, r²SCAN single point (8 atoms, 4×4×4 k-mesh): 7 s on 4 vCPUs (AMD EPYC).", "Our DFT code, HSE06 single point with band energies (8 atoms, 5×5×5 k-mesh, bands at 1 k-point): 70 s on 16 vCPUs (AMD EPYC).", "Our DFT code, r²SCAN single point with band energies (8 atoms, 128 k-points, bands at 4 k-points): 10 s on 4 vCPUs (AMD EPYC).", "Our DFT code, r²SCAN DFPT permittivity and Born charges with their ground state (8 atoms, 4×4×4 k-mesh): 12 min on 4 vCPUs (AMD EPYC).", "Our DFT code, r²SCAN DFPT Γ-point phonons with their ground state (8 atoms, 4×4×4 k-mesh): 11 min on 16 vCPUs (AMD EPYC).", "pydefect, finite-size charge corrections, 12 runs: 1 to 3 s each on 4 vCPUs (AMD EPYC), summing to 25 s.", "Its runs, timed or not, include those on the perfect crystal, and the semilocal search for the defect's structures."]}}